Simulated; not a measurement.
{"formula": "MgCoF4", "space_group": "I4_1md", "property": "band gap", "method": {"name": "HSE06, without phonons or spin–orbit coupling", "program": "dft", "known_error": "In our tests on 44 magnetic insulators of 3d metals, HSE06 missed the measured gap, mostly an edge of absorption, by 0.7 eV on average, and was usually too wide."}, "notes": ["Excitations within a partly filled d shell can absorb light far below this gap.", "Coordinates of k are in the reciprocal axes of the conventional cell.", "The remaining notes are on the crystal's structure and ground state.", "r²SCAN+U can choose the wrong magnetic order, or give one to a crystal that really has none."], "structure": {"cell": {"a": 6.591, "c": 6.232}, "sites": [["Mg", "4a", 0, 0, 0], ["Co", "4a", 0, 0, 0.4971], ["F", "8b", 0, 0.1953, 0.7554], ["F", "8b", 0, 0.1979, 0.2411]], "relaxed_in": "r²SCAN+U (U = 2.3 eV on Co)", "starting_structure": "a calculated one from the Alexandria database"}, "values": {"band_gap_eV": 5.19, "gap_type": "indirect", "valence_top_at": "zone-boundary point k = (1, 0, 0)", "conduction_bottom_at": "zone-boundary point k = (0.5, 0.5, 0)", "least_direct_gap_eV": 5.23, "least_direct_gap_at": "zone-boundary point k = (1, 0, 0)", "sizes_of_the_largest_moments_within_atomic_spheres_μB": {"Co": 2.65}}, "ground_state": {"method": "r²SCAN+U", "program": "dft", "energy_above_hull_meV_per_atom": 2, "band_gap_eV": 4.0, "magnetic_order": "antiferromagnetic"}, "run_times": {"this_property": ["HSE06 single point (12 atoms, 32 k-points, spin-polarised): 22 s on 16 vCPUs (AMD EPYC)."]}}